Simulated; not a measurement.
{"formula": "SrGeF", "space_group": "R-3m", "property": "refractive index and optical absorption", "method": {"name": "r²SCAN by independent particles, moved to HSE06's gap, without excitons, local fields, phonons or spin–orbit coupling", "program": "dft", "known_error": "In our tests on 54 crystals with direct gaps over 1.2 eV, it missed the refractive index measured below the gap by 3% on average, while Abbe numbers were about a quarter too high, and absorption near the edge was often only half the measured."}, "notes": ["The onsets share the error of HSE06's gap. In our tests on 150 semiconductors to which it gave 1 to 4 eV, HSE06 missed the measured gap by 0.3 eV on average, and was up to about 1 eV too narrow in ionic ones.", "Coordinates of k are in the reciprocal axes of the conventional cell."], "structure": {"cell": {"a": 4.085, "c": 25.956}, "sites": [["Sr", "6c", 0, 0, 0.1017], ["Ge", "6c", 0, 0, 0.3528], ["F", "6c", 0, 0, 0.1978]], "relaxed_in": "r²SCAN", "starting_structure": "a calculated one from the Alexandria database"}, "values": {"refractive_index_at_long_wavelengths": 2.95, "electronic_permittivity": 8.67, "refractive_index_at_589_nm": 3.49, "refractive_index_at_589_nm_by_polarisation": {"across c": 3.75, "along c": 2.92}, "birefringence_at_long_wavelengths": 0.467, "birefringence_at_589_nm": 0.827, "abbe_number": null, "onset_of_direct_absorption_at_1_per_μm_eV": 1.64, "onset_above_band_gap_eV": 0.54, "onset_of_direct_absorption_at_10_per_μm_eV": 1.89, "direct_absorption_at_589_nm_per_μm": 16, "efficiency_of_an_ideal_solar_cell_0.5_μm_thick_by_direct_absorption_percent": 20.9}, "ground_state": {"method": "r²SCAN", "program": "dft", "energy_above_hull_meV_per_atom": 32, "magnetic_order": "none"}, "notes_on_the_results": {"notes": ["Every transition is moved up by 0.36 eV, which makes the least direct gap 1.09 eV, as in HSE06. That is also its band gap.", "The transition across r²SCAN's least direct gap, at the zone-boundary point k = (0, 0, 1.5), is weak: its Kane energy 2|p|²/m is 0.39 eV, as a mean over polarisations (0.00 across c and 1.2 along c). The first transition at that point whose mean Kane energy is 1 eV or more lies 0.55 eV higher.", "Direct absorption that is under 1 per μm, but can still matter in a thick piece, begins at the least direct gap of 1.09 eV.", "Some polarisation reaches 1 per μm at 1.47 eV, and at 1.64 eV all of them do, a spread of 0.18 eV. By axis, it is first reached at 1.64 eV across c and 1.47 eV along c.", "Up to 8 eV, the mean ε₂, smoothed by 0.1 eV, has peaks of 18 at 3.8 eV, 6.3 at 6.1 eV and 6.0 at 6.5 eV.", "Light of 589 nm lies above the direct gap, so the index there is the real part of a complex one, which we haven't tested and which can change fast with the wavelength. The mean index doesn't rise from 656 nm to 486, where it is 3.77 and 3.57, so it has no Abbe number.", "Sunlight (AM1.5G) offers 44.3 mA/cm² above the band gap of 1.09 eV, of which a film 500 nm thick on a mirror, with no reflection at its front, absorbs 28.7. With only the radiative loss of a perfect absorber with that gap, a film's efficiency would be 20.9%.", "The remaining notes are on the crystal's structure and ground state.", "At its size, the gap in r²SCAN is typically 20 to 40% too narrow, by our tests, and can be under half the real one."]}, "run_times": {"this_property": ["HSE06 single point with band energies (6 atoms, 196 k-points, bands at 3 k-points): 18 s on 16 vCPUs (AMD EPYC).", "r²SCAN single point with independent-particle optics, 2 runs (6 atoms, 338 k-points): 9 s (1 k-point for the optics, 20 empty bands) and 12 min (35 empty bands, k·p interpolation between the k-points) on 4 vCPUs (AMD EPYC).", "Together these used 55 vCPU-minutes."]}}